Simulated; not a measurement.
{"property": "formation energy and charge levels of a defect in a 2D semiconductor or insulator", "host": "monolayer SnSe₂ (1T)", "formula": "SnSe2", "defect": "N on a site of Se beside N on a site of Se in the same plane of atoms", "symbol": "N_Se–N_Se", "series": ["Atoms on a site of Se, beside another of the same in the same plane of atoms, in monolayer SnSe₂, with what is put in changing", "Monolayers with N on the site of an anion beside N on the site of an anion in the same plane of atoms, with the host changing"], "method": "Plane-wave PAW DFT in our DFT code, on a free-standing monolayer that repeats only in its plane, with no symmetry and no vibrations. r²SCAN+rVV10 made 93 rough relaxations in a cell of 36 sites at one k-point, from different sites, remade bonds, random moves and net spins, and from the lowest neutral shapes among 120 relaxations in a learned potential. The search had no starts from the learned potential PET-MAD. In 3,051 other cases its starts gave a neutral form over 0.1 eV (4% of a typical gap) below the other first starts' in 1.0%, and such a form of another defect in 2.4%. That test covered only neutral states. r²SCAN+rVV10 relaxed the lowest few at each charge in the main cell of 108 sites at Γ, and HSE06, which has no dispersion here, relaxed the lowest few of those, and each charge's shape at the next. r²SCAN+rVV10 also tried HSE06's lowest. rev-vdW-DF2 relaxed only r²SCAN+rVV10's lowest, or failing that HSE06's. Each of these three functionals has its own lattice, which is held. Forces were brought under 0.025 eV/Å. The charges from −2 to +2 were tried. The screened hybrid is a single point on HSE06's structure. It is r²SCAN with a share of exact exchange that follows the sheet's calculated screening, from 10% at short range to 100% at long range. Spin–orbit coupling is only in the values that name it, which are single points with any moment along the normal. Each listed charge's lowest state in the main cell was tested by our DFT code's search for lower electronic states. A charged cell is corrected to a lone defect by our own form of the dielectric-slab correction (after Komsa and others, Phys. Rev. X 4, 031044), with r²SCAN+rVV10's static polarisabilities and the far atoms' potentials.", "lab_check_and_known_error": "This kind missed its lab check for levels, sites and ionisation energies, and passed it for the type of doping. The levels were measured by tunnelling in Mo and W dichalcogenides on substrates, while these sheets are free, and are themselves uncertain by 0.1 to 0.35 eV. With spin–orbit shifts added, HSE06's one-electron levels missed 21 measured depths by 0.30 eV on average (14% of the gap, against a mark of 10%), mostly by being shallower, and ordered 87% of clearly different pairs rightly. Its charge transition levels missed 12 by 0.29 eV (15%), the screened hybrid's by 0.27 (14%), and both ordered only 55% rightly. HSE06 had the measured type of doping in 24 of 26 cases, and the site, shape or spin in 10 of 14, some of them measured on thicker crystals, and two hosts' ionisation energies missed by 3% on average. Before doubtful measurements were set aside those were 25 of 29, 10 of 15 and, for three hosts, 6%. No formation energy was checked against a measurement. In r²SCAN+rVV10, and mostly in Mo and W dichalcogenides, a cell about twice as large moved formation energies and levels by 0.02 eV on average (under 1% of the mean energy or gap), though a shallow carrier's can move by 0.2. In that functional VASP repeated 49 formation energies to 0.02 eV on average (0.7% of their mean size), and 99 levels to under 0.01 eV (0.3% of the gap). In 59 cases from across this kind, a search with three times the starts found an HSE06 state that was over 0.1 eV lower (4% of a typical gap) at 10 of 195 charges, by up to 0.85 eV, though at none in a Mo or W dichalcogenide.", "definitions": "A defect counts as named while its guests stay near their sites and no other atom leaves its own by most of a bond. Other defects of the same atoms, such as swaps, weren't searched in full. Charge transition levels are thermodynamic, between the lowest shapes and spins found at each charge, and include the weakly screened energy of charging a sheet in vacuum. Of the band gaps, only the screened hybrid's and G₀W₀'s have that energy too, so a level just beyond another method's edge (a negative depth) can be inside a free sheet's gap. The screened hybrid's depths can be a few tenths of an eV too large, as its gap is mostly wider than G₀W₀'s and lacks spin–orbit coupling. A substrate or a dielectric would narrow the gap, and make donors and acceptors shallower. A carrier spreads over the cell if its mean weight on the outer half of the atoms is over 60% of that on all. A charge that is only such a carrier isn't counted, and a method that doesn't hold a charge has no value for its levels. A defect that is positive at mid-gap acts as a donor, and one that is negative as an acceptor, while a neutral one may still be a deep trap. There two charges are given where a level lies within 0.1 eV, and a neutral defect's spread carrier counts as given up. The screening length is 2π times the in-plane polarisability. One-electron levels are Kohn–Sham eigenvalues above that method's valence band, aligned by the far atoms with no charge correction. They're among the ten bands on either side of the last filled one, less those that spread over the cell. Without spin or spin–orbit coupling each holds two electrons. HSE06's solid reservoirs have r²SCAN+rVV10's cells, which are scaled to its own minimum unless they hold layers, chains or molecules. In a limit that is rich in one of the host's elements, the monolayer sets the other's, and no further compound is considered. A method in which the monolayer is unstable against its elements has no such limits. Heights count from the bent sheet, and nearest atoms are in Å from the defect's middle, with z along the normal. Moments are Hirshfeld's. A small v is a vacancy.", "notes": ["In the screened hybrid the charge +1 is stable over less than 0.15 eV, which is within the method's error."], "host_values": {"lattice_constants_Å": {"HSE06": [3.823], "r²SCAN+rVV10": [3.815], "rev-vdW-DF2": [3.848]}, "bonds_in_HSE06_Å": {"Sn–Se": [2.7]}, "band_gap_eV": {"HSE06": 1.52, "screened hybrid": 2.36, "r²SCAN+rVV10": 1.1, "rev-vdW-DF2": 0.71, "r²SCAN+rVV10 with spin–orbit coupling": 1.08, "G₀W₀ from r²SCAN, on HSE06's structure": 2.19}, "valence_band_from_the_vacuum_eV": {"HSE06": -6.58, "screened hybrid": -7.05, "r²SCAN+rVV10": -6.34, "rev-vdW-DF2": -6.17, "r²SCAN+rVV10 with spin–orbit coupling": -6.29}, "static_screening_length_in_r²SCAN+rVV10_Å": 57.8, "carriers_trapped_by_the_perfect_sheet": {"about": "In the same cells and methods, the sheet with no defect was searched for a pair of holes or of electrons that traps itself, from joined atoms and broken bonds, and in HSE06 for a single carrier, from a few distortions. A positive depth means that they are lower trapped than in the band, and a negative one that the state is metastable. No barrier to trapping was calculated, and none of this was checked against a measurement.", "states": [{"carriers": "two holes", "structure_in_HSE06": "Of the host's atoms, these have drawn together: Se–Se from 3.82 to 2.39 Å. Of the host's atoms, these have drawn apart: Se–Sn from 2.70 to 3.85 Å (×2). The sheet bends by 0.2 Å across the cell.", "transition": "(+2/0)", "above_the_valence_band_eV": {"HSE06": -0.08, "screened hybrid": 0.24, "r²SCAN+rVV10": -0.44}}]}, "formation_energy_eV_per_formula_unit": {"HSE06": -1.22, "r²SCAN+rVV10": -1.11, "rev-vdW-DF2": -0.81}}, "formation_energy_when_neutral_eV": {"caution": "Some of these results are doubtful; see the notes after them.", "from N₂ gas and solid Se (P3_121)": {"HSE06": 5.48, "r²SCAN+rVV10": 5.06, "rev-vdW-DF2": 4.52}, "on the two limits": "They are lower bounds, since a guest's own compounds with the host's elements may form first, which can raise them by several eV.", "Sn-rich, with N from N₂ gas": {"HSE06": 4.26, "r²SCAN+rVV10": 3.94, "rev-vdW-DF2": 3.71}, "Se-rich, with N from N₂ gas": {"HSE06": 5.48, "r²SCAN+rVV10": 5.06, "rev-vdW-DF2": 4.52}, "notes_on_the_results": {"caution": ["The defect overlaps its images, so this value depends on the cell's size. In r²SCAN+rVV10 it moves by +0.14 eV from Γ to the zone's boundary."]}}, "energy_to_part_it_into_its_two_neutral_defects_eV": {"HSE06": 0.62, "r²SCAN+rVV10": 0.34, "rev-vdW-DF2": 0.87}, "charge_with_the_Fermi_level_at_mid_gap": {"HSE06": "0", "screened hybrid": "0", "r²SCAN+rVV10": "0", "rev-vdW-DF2": "0"}, "charges_stable_within_the_gap": {"HSE06": [2, 0], "screened hybrid": [2, 1, 0, -1, -2]}, "charge_transition_levels": [{"transition": "(+2/+1)", "from_the_vacuum_eV": {"HSE06": -6.07, "screened hybrid": -6.28, "r²SCAN+rVV10": -6.32, "rev-vdW-DF2": -6.27, "r²SCAN+rVV10 with spin–orbit coupling": -6.31}, "above_the_valence_band_eV": {"HSE06": 0.51, "screened hybrid": 0.77, "r²SCAN+rVV10": 0.01, "rev-vdW-DF2": -0.1, "r²SCAN+rVV10 with spin–orbit coupling": -0.02}, "below_the_conduction_band_eV": {"HSE06": 1.01, "screened hybrid": 1.59, "r²SCAN+rVV10": 1.09, "rev-vdW-DF2": 0.81, "r²SCAN+rVV10 with spin–orbit coupling": 1.1}, "notes_on_the_results": {"caution": ["In HSE06 the charge +1 is never the lowest (negative U)."]}}, {"transition": "(+1/0)", "from_the_vacuum_eV": {"HSE06": -6.16, "screened hybrid": -6.22, "r²SCAN+rVV10": -6.18, "rev-vdW-DF2": -6.22, "r²SCAN+rVV10 with spin–orbit coupling": -6.17}, "above_the_valence_band_eV": {"HSE06": 0.42, "screened hybrid": 0.82, "r²SCAN+rVV10": 0.15, "rev-vdW-DF2": -0.04, "r²SCAN+rVV10 with spin–orbit coupling": 0.12}, "below_the_conduction_band_eV": {"HSE06": 1.11, "screened hybrid": 1.54, "r²SCAN+rVV10": 0.95, "rev-vdW-DF2": 0.76, "r²SCAN+rVV10 with spin–orbit coupling": 0.96}, "notes_on_the_results": {"caution": ["In HSE06 the charge +1 is never the lowest (negative U)."]}}, {"transition": "(0/-1)", "from_the_vacuum_eV": {"HSE06": -4.91, "screened hybrid": -5.17, "r²SCAN+rVV10": -5.18, "rev-vdW-DF2": -4.77, "r²SCAN+rVV10 with spin–orbit coupling": -5.18}, "above_the_valence_band_eV": {"HSE06": 1.67, "screened hybrid": 1.87, "r²SCAN+rVV10": 1.15, "rev-vdW-DF2": 1.4, "r²SCAN+rVV10 with spin–orbit coupling": 1.11}, "below_the_conduction_band_eV": {"HSE06": -0.15, "screened hybrid": 0.49, "r²SCAN+rVV10": -0.05, "rev-vdW-DF2": -0.69, "r²SCAN+rVV10 with spin–orbit coupling": -0.04}}, {"transition": "(-1/-2)", "from_the_vacuum_eV": {"HSE06": -4.88, "screened hybrid": -4.89, "r²SCAN+rVV10": -4.86, "rev-vdW-DF2": -4.99, "r²SCAN+rVV10 with spin–orbit coupling": -4.86}, "above_the_valence_band_eV": {"HSE06": 1.7, "screened hybrid": 2.16, "r²SCAN+rVV10": 1.47, "rev-vdW-DF2": 1.18, "r²SCAN+rVV10 with spin–orbit coupling": 1.43}, "below_the_conduction_band_eV": {"HSE06": -0.18, "screened hybrid": 0.2, "r²SCAN+rVV10": -0.37, "rev-vdW-DF2": -0.47, "r²SCAN+rVV10 with spin–orbit coupling": -0.36}}, {"transition": "(+2/0)", "from_the_vacuum_eV": {"HSE06": -6.12, "screened hybrid": -6.25, "r²SCAN+rVV10": -6.25, "rev-vdW-DF2": -6.25, "r²SCAN+rVV10 with spin–orbit coupling": -6.24}, "above_the_valence_band_eV": {"HSE06": 0.46, "screened hybrid": 0.8, "r²SCAN+rVV10": 0.08, "rev-vdW-DF2": -0.07, "r²SCAN+rVV10 with spin–orbit coupling": 0.05}, "below_the_conduction_band_eV": {"HSE06": 1.06, "screened hybrid": 1.57, "r²SCAN+rVV10": 1.02, "rev-vdW-DF2": 0.78, "r²SCAN+rVV10 with spin–orbit coupling": 1.03}}], "agreement_of_the_methods": "HSE06, r²SCAN+rVV10 and rev-vdW-DF2 agree on the sign of the formation energy from the elements, and span 0.96 eV, or 18% of the largest. HSE06, screened hybrid, r²SCAN+rVV10 and rev-vdW-DF2 agree on its charge at mid-gap. From the vacuum, the 4 functionals' (+2/+1) levels span 0.25 eV, or 16% of HSE06's gap. From the vacuum, the 4 functionals' (+1/0) levels span 0.06 eV, or 4% of HSE06's gap. From the vacuum, the 4 functionals' (0/-1) levels span 0.41 eV, or 27% of HSE06's gap. From the vacuum, the 4 functionals' (-1/-2) levels span 0.13 eV, or 9% of HSE06's gap. From the vacuum, the 4 functionals' (+2/0) levels span 0.13 eV, or 9% of HSE06's gap.", "states": [{"charge": 2, "method": "HSE06", "net_spin_μB": 0, "structure": "One N lies 0.74 Å inwards and 0.24 Å sideways from a site of Se, with 3 Sn at 2.01, 2.10 and 2.15 Å. One N lies 2.14 Å inwards and 1.07 Å sideways from a site of Se, with 2 Se at 1.89 and 1.91 Å and 1 Sn at 2.07 Å. From it, that site's other neighbours are 2 Sn at 3.10 and 3.27 Å. Around a taken site of Se, Sn–Sn has closed from 3.82 to 3.22 Å. The two sites are 3.82 Å apart, in one plane of atoms. Of the host's atoms, these have drawn apart: Se–Sn from 2.70 to 3.19 Å, Se–Sn from 2.70 to 3.22 Å and Se–Sn from 2.70 to 3.23 Å. The sheet bends by 0.2 Å across the cell. The N and the other N are 3.47 Å apart.", "Bader_charges_e": ["N -1.46", "N -1.23"], "one_electron_levels_in_the_gap_eV": {"HSE06": [], "r²SCAN+rVV10 with spin–orbit coupling": []}, "charge_correction_eV": 2.18, "nearest_atoms": ["N 1.35 -1.98 0.72", "N -0.65 0.46 -0.73", "Se -2.31 0.56 -1.62", "Se 0.85 0.57 -1.91", "Sn -0.50 -1.36 0.23", "Sn 3.00 -0.91 -0.03", "Sn 1.35 -3.97 -0.11", "Sn 1.40 2.77 -0.54", "Sn -2.85 2.85 -0.41", "Se 3.25 -2.96 -1.75", "Se -0.83 -3.03 -1.70", "Se 2.74 1.42 1.29", "Se -0.73 3.80 -1.73", "Se 3.15 -5.07 1.51", "Se -4.38 1.61 1.42", "Se 4.95 -1.82 1.51", "Se -0.63 -5.03 1.50", "Se 1.21 4.72 1.32", "Se -2.53 -1.76 1.68", "Se -2.60 4.77 1.38", "Sn -4.50 -0.70 0.10"]}, {"charge": 1, "method": "HSE06", "net_spin_μB": 1, "structure": "One N lies 0.71 Å from the sheet's middle plane, with 1 Se at 1.80 Å and 2 Sn at 2.14 Å. One N lies 0.88 Å inwards and 0.12 Å sideways from a site of Se, with 3 Sn at 2.08 (×2) and 2.13 Å. A site of Se is empty, and around it Sn–Sn is 4.05, 4.14 and 4.48 Å, against 3.82 Å in the perfect sheet. Around a taken site of Se, Sn–Sn has closed from 3.82 to 3.36 Å. The two sites are 3.82 Å apart, in one plane of atoms. Of the host's atoms, these have drawn apart: Se–Sn from 2.70 to 3.18 Å (×2). The sheet bends by 0.2 Å across the cell. The N and the other N are 3.10 Å apart.", "largest_moments_μB": ["Se 0.44", "N 0.38", "Se 0.06"], "Bader_charges_e": ["N -1.26", "N -1.47"], "one_electron_levels_in_the_gap_eV": {"HSE06": ["0.08: up, filled, 82% on Se, 11% on N, 8% on Sn", "0.15: down, filled, 82% on Se, 9% on N, 9% on Sn"], "r²SCAN+rVV10 with spin–orbit coupling": ["0.06: filled", "0.12: filled", "0.85: empty"]}, "charge_correction_eV": 0.55, "nearest_atoms": ["N 0.64 -0.18 -0.92", "N -1.28 1.81 0.49", "Se 0.74 0.90 -2.35", "Sn -1.39 -0.14 -0.22", "Sn 0.39 2.93 -0.04", "Sn -3.01 2.81 -0.23", "Sn 2.64 -0.52 -0.24", "Se -1.20 -2.71 -1.63", "Sn 0.63 -4.13 -0.45", "Se -1.24 4.16 -1.80", "Se 2.57 -2.78 -1.70", "Se 2.30 1.59 1.37", "Se -3.24 0.54 -1.90", "Se -2.94 -1.48 1.43", "Se -4.92 1.69 1.38", "Se 4.30 -1.65 1.47", "Se 2.44 -4.91 1.36", "Se -3.13 4.95 1.44", "Se -1.16 -4.93 1.39", "Se 0.55 5.01 1.55", "Se 4.44 0.61 -1.70"], "next_states_found": [{"higher_by_eV": {"HSE06": 0.09}, "net_spin_μB": 1, "structure": "One N lies 0.71 Å inwards and 0.26 Å sideways from a site of Se, with 3 Sn at 2.01, 2.11 and 2.16 Å. One N lies 2.10 Å inwards and 1.06 Å sideways from a site of Se, with 2 Se at 1.90 and 1.92 Å and 1 Sn at 2.08 Å. From it, that site's other neighbours are 2 Sn at 3.04 and 3.28 Å. Around a taken site of Se, Sn–Sn has closed from 3.82 to 3.20 Å. The two sites are 3.83 Å apart, in one plane of atoms. Of the host's atoms, these have drawn apart: Se–Sn from 2.70 to 3.20 Å and Se–Sn from 2.70 to 3.21 Å. The sheet bends by 0.2 Å across the cell. The N and the other N are 3.45 Å apart."}, {"higher_by_eV": {"HSE06": 0.2}, "net_spin_μB": 1, "structure": "One N lies 0.64 Å from the sheet's middle plane, with 1 Se at 1.79 Å and 2 Sn at 2.16 Å. One N lies 0.92 Å inwards and 0.15 Å sideways from a site of Se, with 3 Sn at 2.09 and 2.11 (×2) Å. A site of Se is empty, and around it Sn–Sn is 4.09, 4.16 and 4.37 Å, against 3.82 Å in the perfect sheet. Around a taken site of Se, Sn–Sn has closed from 3.82 to 3.33 Å. The two sites are 3.83 Å apart, in one plane of atoms. Of the host's atoms, these have drawn apart: Se–Sn from 2.70 to 3.19 Å and Se–Sn from 2.70 to 3.20 Å. The sheet bends by 0.3 Å across the cell. The N and the other N are 5.38 Å apart."}]}, {"charge": 0, "method": "HSE06", "net_spin_μB": 0, "structure": "One N lies 2.29 Å inwards and 1.23 Å sideways from a site of Se, with 1 Se at 1.84 Å and 2 Sn at 2.10 Å. From it, that site's other neighbours are 1 Sn at 3.91 Å. One N lies 0.91 Å inwards and 0.16 Å sideways from a site of Se, with 3 Sn at 2.10 (×2) and 2.12 Å. Around a taken site of Se, Sn–Sn has closed from 3.82 to 3.33 Å. The two sites are 3.83 Å apart, in one plane of atoms. The sheet bends by 0.3 Å across the cell. The N and the other N are 5.23 Å apart.", "Bader_charges_e": ["N -1.31", "N -1.46"], "one_electron_levels_in_the_gap_eV": {"HSE06": ["0.05: filled, 76% on Se, 13% on N, 11% on Sn", "0.12: filled, 83% on Se, 9% on Sn, 8% on N"], "r²SCAN+rVV10 with spin–orbit coupling": ["0.07 (×2): filled", "0.14 (×2): filled"]}, "nearest_atoms": ["N 1.39 -1.53 -0.94", "N -1.73 2.44 0.43", "Se 2.66 -2.27 -2.06", "Sn -1.87 0.59 -0.55", "Sn -3.40 3.53 -0.22", "Sn 2.25 0.27 -0.28", "Sn 0.28 -3.17 -0.22", "Sn 0.02 3.42 -0.23", "Se -1.64 -1.93 -1.65", "Se 0.32 1.31 -1.88", "Se -1.62 4.81 -1.87", "Sn 4.28 -3.18 -0.22", "Se -3.82 1.34 -2.02", "Se 1.95 2.25 1.38", "Se -3.35 -0.66 1.33", "Se 4.08 -0.94 1.31", "Se 2.25 -4.16 1.33", "Se 0.22 5.58 1.43", "Se -1.51 -4.06 1.49", "Se -5.33 2.43 1.38", "Se -3.46 5.66 1.43", "Se 0.34 -5.29 -1.72", "Se 4.14 1.27 -1.75"], "next_states_found": [{"higher_by_eV": {"HSE06": 0.07}, "net_spin_μB": 0, "structure": "One N lies 2.30 Å inwards and 1.21 Å sideways from a site of Se, with 1 Se at 1.87 Å and 2 Sn at 2.12 Å. From it, that site's other neighbours are 1 Sn at 3.74 Å. One N lies 0.83 Å inwards and 0.13 Å sideways from a site of Se, with 3 Sn at 2.07, 2.10 and 2.12 Å. Around a taken site of Se, Sn–Sn has closed from 3.82 to 3.35 Å. The two sites are 3.83 Å apart, in one plane of atoms. The sheet bends by 0.2 Å across the cell. The N and the other N are 3.27 Å apart."}, {"higher_by_eV": {"HSE06": 0.65}, "net_spin_μB": 2, "structure": "One N lies 0.94 Å inwards and 0.08 Å sideways from a site of Se, with 3 Sn at 2.20 and 2.23 (×2) Å. One N lies 0.95 Å inwards and 0.08 Å sideways from a site of Se, with 3 Sn at 2.20 and 2.23 (×2) Å. The two sites are 3.82 Å apart, in one plane of atoms. The sheet bends by 0.2 Å across the cell. The N and the other N are 3.67 Å apart."}]}, {"charge": -1, "method": "HSE06", "net_spin_μB": 1, "structure": "One N lies 0.85 Å inwards and 0.09 Å sideways from a site of Se, with 3 Sn at 2.10 and 2.12 (×2) Å. One N lies 0.95 Å inwards and 0.11 Å sideways from a site of Se, with 3 Sn at 2.19, 2.23 and 2.25 Å. The two sites are 3.82 Å apart, in one plane of atoms. The sheet bends by 0.2 Å across the cell. The N and the other N are 3.63 Å apart.", "largest_moments_μB": ["N 0.81", "Se 0.06", "Se 0.06"], "Bader_charges_e": ["N -1.46", "N -1.09"], "one_electron_levels_in_the_gap_eV": {"HSE06": ["0.01: up, filled, 78% on Se, 14% on N, 8% on Sn", "0.00: down, filled, 57% on Se, 36% on N, 7% on Sn"], "r²SCAN+rVV10 with spin–orbit coupling": ["0.07 (×2): filled", "0.21 (×2): filled"]}, "charge_correction_eV": 0.56, "nearest_atoms": ["N 0.91 -1.57 0.50", "N -0.91 1.57 0.39", "Sn 2.64 -0.65 -0.26", "Sn -0.77 -0.57 -0.32", "Sn 0.92 -3.57 -0.20", "Sn 0.85 2.68 -0.32", "Sn -2.74 2.65 -0.26", "Se -2.91 0.51 -1.84", "Se 1.00 0.63 -2.03", "Se -0.99 3.97 -1.84", "Se -1.07 -2.81 -1.88", "Se 2.95 -2.83 -1.85", "Se 2.64 1.56 1.34", "Se -2.71 -1.56 1.33", "Se -2.81 4.83 1.40", "Se -4.64 1.64 1.40", "Se 0.87 4.83 1.39", "Se 2.78 -4.83 1.42", "Se -0.92 -4.82 1.41", "Se 4.61 -1.65 1.41"]}, {"charge": -2, "method": "HSE06", "net_spin_μB": 0, "structure": "One N lies 0.84 Å inwards and 0.13 Å sideways from a site of Se, with 3 Sn at 2.10 (×2) and 2.13 Å. One N lies 0.84 Å inwards and 0.13 Å sideways from a site of Se, with 3 Sn at 2.10 (×2) and 2.13 Å. The two sites are 3.82 Å apart, in one plane of atoms. The sheet bends by 0.2 Å across the cell. The N and the other N are 3.57 Å apart.", "Bader_charges_e": ["N -1.47", "N -1.47"], "one_electron_levels_in_the_gap_eV": {"HSE06": ["0.11 (×3): filled, 78% on Se, 14% on N, 8% on Sn", "0.14: filled, 47% on Se, 46% on N, 7% on Sn", "0.19: filled, 85% on Se, 8% on Sn, 7% on N"], "r²SCAN+rVV10 with spin–orbit coupling": ["0.10 (×4): filled", "0.18 (×2): filled", "0.31 (×2): filled", "0.36 (×2): filled"]}, "charge_correction_eV": 2.25, "nearest_atoms": ["N 0.89 -1.55 0.52", "N -0.89 1.55 0.52", "Sn 2.62 -0.64 -0.26", "Sn 0.76 2.59 -0.26", "Sn 0.88 -3.53 -0.19", "Sn -2.62 2.53 -0.19", "Sn -0.77 -0.44 -0.24", "Se -1.08 -2.79 -1.86", "Se -2.96 0.47 -1.86", "Se 1.06 0.61 -2.04", "Se -1.00 3.96 -1.83", "Se 2.93 -2.84 -1.83", "Se 2.67 1.54 1.36", "Se -2.81 4.81 1.41", "Se 2.76 -4.84 1.41", "Se -4.65 1.61 1.41", "Se -0.94 -4.83 1.41", "Se -2.74 -1.58 1.34", "Se 4.61 -1.67 1.41", "Se 0.86 4.83 1.41"]}], "lowest_neutral_shapes_of_the_search": [{"method": "r²SCAN+rVV10, roughly, in the small cell", "above_the_lowest_eV": 0.0, "net_spin_μB": 0, "structure": "One N lies 2.17 Å inwards and 1.13 Å sideways from a site of Se, with 1 Se at 1.86 Å and 2 Sn at 2.12 Å. From it, that site's other neighbours are 1 Sn at 3.73 Å. One N lies 0.85 Å inwards and 0.11 Å sideways from a site of Se, with 3 Sn at 2.12 (×2) and 2.13 Å. Around a taken site of Se, Sn–Sn has closed from 3.82 to 3.32 Å. The two sites are 3.81 Å apart, in one plane of atoms. The N and the other N are 5.08 Å apart."}, {"method": "r²SCAN+rVV10, roughly, in the small cell", "above_the_lowest_eV": 0.09, "net_spin_μB": 0, "structure": "One N lies 2.02 Å inwards and 1.04 Å sideways from a site of Se, with 1 Se at 1.87 Å and 2 Sn at 2.14 and 2.17 Å. From it, that site's other neighbours are 1 Sn at 3.43 Å. One N lies 0.74 Å inwards and 0.05 Å sideways from a site of Se, with 3 Sn at 2.10 and 2.13 (×2) Å. Around a taken site of Se, Sn–Sn has closed from 3.82 to 3.34 Å. The two sites are 3.82 Å apart, in one plane of atoms. The N and the other N are 4.11 Å apart."}, {"method": "r²SCAN+rVV10, roughly, in the small cell", "above_the_lowest_eV": 0.13, "net_spin_μB": 0, "structure": "One N lies 2.17 Å inwards and 1.10 Å sideways from a site of Se, with 1 Se at 1.89 Å and 2 Sn at 2.12 and 2.14 Å. From it, that site's other neighbours are 1 Sn at 3.50 Å. One N lies 0.76 Å inwards and 0.09 Å sideways from a site of Se, with 3 Sn at 2.09, 2.12 and 2.14 Å. Around a taken site of Se, Sn–Sn has closed from 3.82 to 3.35 Å. The two sites are 3.82 Å apart, in one plane of atoms. The N and the other N are 3.29 Å apart."}, {"method": "r²SCAN+rVV10, roughly, in the small cell", "above_the_lowest_eV": 0.25, "net_spin_μB": 0, "structure": "One N lies 0.77 Å inwards and 0.09 Å sideways from a site of Se, with 3 Sn at 2.10 and 2.13 (×2) Å. One N lies 1.12 Å inwards and 0.21 Å sideways from a site of Se, with 3 Sn at 2.10, 2.12 and 2.16 Å. Around a taken site of Se, Sn–Sn has closed from 3.82 to 3.36 Å. The two sites are 3.82 Å apart, in one plane of atoms. Of the host's atoms, these have drawn together: Se–Se from 3.82 to 2.41 Å. Of the host's atoms, these have drawn apart: Se–Sn from 2.71 to 3.73 Å and Se–Sn from 2.71 to 3.79 Å. The sheet bends by 0.1 Å across the cell. The N and the other N are 3.75 Å apart."}], "run_times": ["r²SCAN+rVV10 single point in our DFT code (36 atoms): 18 s on 4 vCPUs (AMD EPYC).", "r²SCAN+rVV10 rough relaxations of the search, up to eight in turn, in our DFT code, 16 runs (36 atoms): 119 to 934 s each on 4 vCPUs (AMD EPYC 9755).", "relaxations with a learned potential, and not DFT (36 atoms): 6 s on one shared H100.", "r²SCAN+rVV10 single point in our DFT code, 7 runs (108 atoms): 64 to 304 s each on 16 vCPUs (AMD EPYC, AMD EPYC 9755).", "r²SCAN+rVV10 relaxation in our DFT code, 12 runs (108 atoms): 268 to 847 s each on 16 vCPUs (AMD EPYC 9755).", "HSE06 single point in our DFT code (108 atoms): 17 s on one H200.", "HSE06 relaxation in our DFT code, 18 runs (108 atoms): 17 to 57 s each on one H100.", "HSE06 search for a lower electronic state in our DFT code, 7 runs (108 atoms): 48 to 65 s each on one H100.", "r²SCAN+rVV10 search for a lower electronic state in our DFT code, 6 runs (108 atoms): 464 to 867 s each on 16 vCPUs (AMD EPYC 9755).", "screened hybrid single point in our DFT code (108 atoms): 58 s on one H200.", "screened hybrid single point with a search for a lower electronic state in our DFT code, 5 runs (108 atoms): 66 to 166 s each on one H100.", "rev-vdW-DF2 single point in our DFT code (108 atoms): 41 s on 16 vCPUs (AMD EPYC).", "rev-vdW-DF2 relaxation with a search for a lower electronic state in our DFT code, 5 runs (108 atoms): 279 to 953 s each on 16 vCPUs (AMD EPYC 9755).", "r²SCAN+rVV10 spin–orbit single point in our DFT code (108 atoms): 20 s on one H200.", "r²SCAN+rVV10 spin–orbit single point with a search for a lower electronic state in our DFT code, 5 runs (108 atoms): 16 to 65 s each on one H100."]}